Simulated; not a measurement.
{"formula": "LiMg2RuH7", "space_group": "P6_3/mmc", "property": "electronic permittivity and Born charges", "method": {"name": "HSE06 perturbation theory, with the ions held, on the structure from r²SCAN", "program": "dft", "known_error": "In our tests of HSE06 on 19 crystals without moments, the electronic permittivity was typically 2% from the measured one, and at worst 35% too low."}, "notes": ["The indices and the reflectance, at normal incidence, hold well below the gap and above the vibrations, and the polarisability is by Clausius and Mossotti's relation. A single permittivity is a mean over directions, and the single index and the reflectance follow from the mean electronic permittivity. The principal indices are listed lowest first, and the birefringence is their spread.", "Tensors have x along a and y in the plane of a and b, and a Born tensor is that of the atom at its site's listed position, with a row for each direction of the field. An element's sites are numbered in the structure's order.", "The remaining notes are on the crystal's structure and ground state.", "The gap in r²SCAN is typically 20 to 30% too narrow, by our tests."], "caution": "Some of these results are doubtful; see the notes after them.", "structure": {"cell": {"a": 4.676, "c": 10.605}, "sites": [["Li", "2b", 0, 0, 0.25], ["Mg", "4f", "1/3", "2/3", 0.0755], ["Ru", "2a", 0, 0, 0], ["H", "2c", "1/3", "2/3", 0.25], ["H", "12k", 0.1658, 0.3316, 0.5951]], "relaxed_in": "r²SCAN", "starting_structure": "a measured one, of the deuterated compound, from the Crystallography Open Database"}, "values": {"electronic_permittivity": 3.88, "refractive_index": 1.97, "principal_refractive_indices": [1.86, 2.021, 2.021], "birefringence": 0.161, "reflectance_below_the_gap": 0.106, "electronic_polarisability_Å3_per_formula_unit": 11.7, "electronic_permittivity_tensor": [[4.08, 0, 0], [0, 4.08, 0], [0, 0, 3.46]], "born_charges_e": [{"site": "Li", "mean": 1.04, "tensor": [[0.82, 0, 0], [0, 0.82, 0], [0, 0, 1.49]]}, {"site": "Mg", "mean": 1.98, "tensor": [[2.22, 0, 0], [0, 2.22, 0], [0, 0, 1.52]]}, {"site": "Ru", "mean": -2.8, "tensor": [[-3.2, 0, 0], [0, -3.2, 0], [0, 0, -2.01]]}, {"site": "H1", "mean": -0.97, "tensor": [[-0.79, 0, 0], [0, -0.79, 0], [0, 0, -1.35]]}, {"site": "H2", "mean": -0.21, "tensor": [[0.08, 0, 0], [0, -0.5, -0.44], [0, -0.28, -0.2]]}]}, "ground_state": {"method": "r²SCAN", "program": "dft", "energy_above_hull_meV_per_atom": 0, "magnetic_order": "none"}, "notes_on_the_results": {"notes": ["The structure's stability wasn't tested in HSE06. In r²SCAN a vibration at Γ is imaginary, at 102i cm⁻¹."]}, "run_times": {"this_property": ["HSE06 single point (22 atoms, 18 k-points): 8 s on 16 vCPUs (AMD EPYC).", "HSE06 DFPT permittivity and Born charges with their ground state (22 atoms, 18 k-points, further k-points of its own for the field's response): 35 s on 16 vCPUs (AMD EPYC).", "Together these used 11 vCPU-minutes."]}}